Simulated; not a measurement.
{"material": "amorphous Ta₄₈Hf₄₀Si₁₂ oxide", "nominal_atomic_percent": {"Hf": 12.35, "O": 69.14, "Si": 3.7, "Ta": 14.81}, "how_its_cells_were_made": "The learned potential PET-MAD-S 1.6 cooled 6 melts of about 99 atoms (starting temperature 4300 to 4500 K) at 94 to 99 K/ps, with its pressure corrected to DFT's, to 45% of their starting temperature, and then to 300 K in a few ps. VASP, in r²SCAN+rVV10 without spin, then relaxed each glass's atoms and volume at 0 K. Springs kept the hot anions from pairing. So fast a quench leaves more disorder than a real glass has, and the composition may really crystallise or unmix.", "cell": "Number 3 of 6. One cell's values scatter about the glass's.", "atoms_in_the_cell": {"Hf": 12, "O": 67, "Si": 4, "Ta": 14}, "structure": {"method": "A learned potential's quench, last relaxed in r²SCAN+rVV10 by our DFT code.", "cubic_cell_side_angstrom": 10.938, "positions_angstrom": {"Hf": [[0.88, 10.75, 5.3], [3.08, 2.38, 4.28], [1.83, 0.84, 1.6], [10.88, 3.33, 6.24], [5.01, 2.63, 7.47], [9.11, 5.39, 0.44], [0.13, 5.4, 8.71], [0.28, 7.44, 6.14], [7.81, 3.91, 5.2], [8.82, 2.37, 8.6], [3.45, 8.84, 10.8], [5.99, 6.69, 0.57]], "O": [[0.31, 5.33, 6.66], [2.81, 9.77, 5.19], [7.04, 5.25, 3.76], [7.85, 5.84, 6.0], [8.88, 2.92, 6.55], [9.71, 10.86, 5.17], [4.65, 9.07, 7.04], [8.55, 8.71, 7.01], [8.5, 0.58, 7.6], [2.05, 5.84, 8.92], [5.76, 4.98, 10.19], [2.26, 7.39, 6.45], [2.79, 10.75, 8.03], [6.87, 2.64, 3.85], [8.57, 3.5, 10.49], [6.88, 3.0, 8.69], [0.48, 10.76, 9.38], [3.09, 4.66, 0.11], [0.07, 10.85, 1.3], [5.9, 9.1, 0.84], [0.22, 4.92, 10.77], [6.8, 0.56, 5.4], [5.7, 7.2, 5.52], [1.28, 7.96, 2.18], [0.73, 9.48, 7.06], [6.46, 1.3, 10.49], [1.36, 3.67, 4.62], [0.75, 1.54, 6.25], [4.97, 5.66, 1.94], [4.76, 9.9, 9.56], [4.33, 3.91, 3.87], [7.36, 9.1, 4.34], [7.49, 9.44, 9.16], [3.05, 10.48, 0.88], [9.18, 5.86, 9.37], [5.29, 0.68, 7.77], [3.58, 2.48, 6.17], [0.6, 6.46, 4.3], [10.91, 3.62, 2.01], [6.8, 0.18, 2.78], [4.38, 5.8, 7.54], [4.05, 3.5, 8.89], [0.27, 8.88, 4.58], [4.54, 7.1, 10.06], [7.31, 4.77, 1.2], [3.34, 7.28, 3.9], [9.23, 1.08, 10.07], [3.57, 7.55, 1.34], [10.42, 7.31, 7.99], [9.26, 7.27, 4.58], [8.12, 10.27, 0.66], [10.61, 3.42, 8.32], [4.63, 1.15, 3.88], [7.9, 7.08, 0.02], [9.75, 4.15, 4.53], [1.41, 2.13, 0.02], [1.7, 0.77, 3.68], [6.86, 7.49, 2.55], [2.03, 8.7, 9.45], [9.99, 6.14, 2.21], [1.94, 5.45, 2.35], [9.25, 8.98, 2.4], [6.14, 4.07, 6.44], [5.57, 2.92, 1.28], [6.95, 6.89, 8.37], [2.52, 2.72, 2.2], [9.79, 8.71, 10.12]], "Si": [[4.36, 10.34, 7.99], [2.6, 6.97, 2.48], [6.22, 1.11, 3.99], [1.47, 9.88, 8.46]], "Ta": [[1.58, 3.79, 0.8], [6.66, 3.35, 10.66], [0.32, 4.73, 3.46], [10.57, 7.83, 3.08], [7.38, 9.39, 2.3], [3.62, 8.21, 5.57], [6.12, 6.01, 7.0], [10.06, 10.52, 10.69], [8.69, 7.78, 8.85], [8.25, 10.43, 6.16], [7.41, 7.13, 4.42], [5.71, 4.18, 2.7], [3.77, 5.35, 9.4], [6.55, 10.39, 10.39]]}}, "density": {"method": "The volume that VASP's r²SCAN+rVV10 gave after the learned potential's quench.", "known_error": "It was 4% from the measured density (root mean square) in 45 oxide glasses and dense films.", "g_per_cm3": 7.44}, "thermal_conductivity": {"method": "Calculated by the harmonic theory of Allen and Feldman, in r²SCAN+rVV10 without spin, by our plane-wave PAW DFT code. That relaxed the cell's atoms again at its volume, to 0.003 eV/Å, and found its force constants by perturbation theory, at 500 eV and Γ. They were interpolated to 4×4×4 wavevectors, with the long-ranged forces of the Born charges. A mode's diffusivity sums its couplings to the others by the heat flux, and we gave that sum's delta function a Gaussian's standard deviation of 1.2 meV, which is four spacings of the lower half of the modes. The modes have Bose–Einstein statistics, and the structure is frozen at every temperature. Anharmonicity, the long free paths of sound waves, any electrons' heat and a film's interfaces are left out.", "known_error": "It usually reads low, and it failed its check on films. For about 55 bulk oxide glasses at room temperature, it gave a median 0.8 of the measured value, and 0.65 to 1.1 for eight in ten. About a quarter of those were measured as diffusivities, which we multiplied by our own heat capacities. For 19 oxide and nitride films the median was 0.8 too, but that range was 0.5 to 1.6, and it predicted the changes between one laboratory's films no better than assuming none. In–Zn and In–Ga–Zn oxides read 0.45 to 0.75, and no oxide of Hf or Zr could be checked. Other temperatures are nearly unchecked, and the cold values can be much lower still, as Si₃N₄'s was at 100 K.", "cautions": ["Some of these results are doubtful; see the notes after them."], "at_300_k_w_per_m_k": 0.655, "along_x_y_and_z_at_300_k_w_per_m_k": [0.607, 0.653, 0.707], "by_temperature_w_per_m_k": {"100 K": 0.344, "150 K": 0.456, "200 K": 0.541, "250 K": 0.606, "300 K": 0.655, "400 K": 0.721, "500 K": 0.761, "600 K": 0.785}, "notes_on_the_results": {"cautions": ["In this cell, some interpolated modes away from Γ are imaginary, and are left out."]}}, "dielectric_response": {"method": "Perturbation theory in r²SCAN+rVV10 by our DFT code, on a shifted 2×2×2 mesh, with the ions' part from the harmonic modes at Γ. One soft mode can dominate that part in a cell.", "known_error": "These weren't themselves checked against measurements. In 356 oxide cells both constants were a median 2% above those of a method in VASP, whose static constant erred by about 25% against measured oxides. That one was 1.6 to 1.8 times too high for five of nine films with much La or Zr, and only 0.4 to 0.6 of the four highest measured constants, those of Nb₂O₅, SrTa₂O₆, LaLuO₃ and a bismuth borate.", "electronic_dielectric_constant": 3.92, "static_dielectric_constant": 14.5, "mean_born_charges_e": {"Hf": 5.07, "O": -2.32, "Si": 3.86, "Ta": 5.67}}, "run_times": ["r²SCAN+rVV10 relaxation, perturbation theory with a field and Allen–Feldman sums in our DFT code (97 atoms): 727 s on 16 vCPUs (AMD EPYC)."]}